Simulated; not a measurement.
{"formula": "Sr2Au4Zn3Al", "space_group": "P-4m2", "property": "Mössbauer parameters", "of": {"nucleus": "197Au"}, "method": {"name": "r²SCAN", "program": "dft", "known_error": "Those of linear gold(I) were 11 to 38% too small, and those of square-planar gold(III) up to 1.9 mm/s off, most of all where the measured one is near zero."}, "notes": ["Spin–orbit coupling is left out, which can move the gradients at and beside Au. In our tests it moved some heavy elements' by next to nothing, and Bi's in Bi₂Se₃ by over half.", "The line was fitted to shifts from −1.47 to +2.45 mm/s, so one outside that range may be further off."], "structure": {"cell": {"a": 4.567, "c": 10.204}, "sites": [["Sr", "2g", 0, 0.5, 0.2432], ["Au", "1a", 0, 0, 0], ["Au", "1b", 0.5, 0.5, 0], ["Au", "2g", 0, 0.5, 0.6239], ["Zn", "1c", 0.5, 0.5, 0.5], ["Zn", "2g", 0, 0.5, 0.8753], ["Al", "1d", 0, 0, 0.5]], "relaxed_in": "r²SCAN", "starting_structure": "a calculated one from the Alexandria database"}, "values": {"sites": {"Au1": {"isomer_shift_mm_per_s": null, "quadrupole_splitting_mm_per_s": 2.09, "Vzz_1e21_V_per_m2": 19.7, "asymmetry": 0, "Vzz_axis": "along c"}, "Au2": {"isomer_shift_mm_per_s": null, "quadrupole_splitting_mm_per_s": 1.79, "Vzz_1e21_V_per_m2": 16.8, "asymmetry": 0, "Vzz_axis": "along c"}, "Au3": {"isomer_shift_mm_per_s": null, "quadrupole_splitting_mm_per_s": 1.0, "Vzz_1e21_V_per_m2": 9.02, "asymmetry": 0.53, "Vzz_axis": "at right angles to c"}}}, "ground_state": {"method": "r²SCAN", "program": "dft", "energy_above_hull_meV_per_atom": 12, "magnetic_order": "none"}, "notes_on_the_results": {"notes": ["The parameters are for atoms at rest. Velocities are for the γ ray of 77.3 keV. The splitting has the sign of eQVzz, for the ground level's tabulated quadrupole moment Q of +547 mb (Stone, IAEA, INDC(NDS)-0833, 2021). A site's number counts its element's sites in the structure's order.", "At Au1 the isomer shift comes out as +4.68 mm/s.", "At Au2 the isomer shift comes out as +4.56 mm/s.", "At Au3 the isomer shift comes out as +5.29 mm/s.", "By Löwdin's projections in the DFT code, Au1's d orbitals hold 9.76 electrons, and dxy + dx²−y² − (dxz + dyz)/2 − dz² is +0.01, with z along the axis of Vzz; Au2's d orbitals hold 9.76 electrons, and dxy + dx²−y² − (dxz + dyz)/2 − dz² is +0.01, with z along the axis of Vzz; Au3's d orbitals hold 9.67 electrons, and dxy + dx²−y² − (dxz + dyz)/2 − dz² is −0.03, with z along the axis of Vzz. These counts move charge from anions to cations, so they compare only between sites with like neighbours, and to about 0.03 electron. A positive imbalance makes Vzz more positive, but uneven p orbitals, which aren't counted, often outweigh it.", "The isomer shift is against a source in Pt, from the density at the nucleus by a straight line that is fitted to the measured shifts of 12 sites. It misses those by nearly a fifth of their range, so the shift isn't given as a value."]}, "run_times": {"this_property": ["r²SCAN single point with electric field gradients (10 atoms, 1,960 k-points): 76 s on 4 vCPUs (Intel Xeon).", "r²SCAN single point with electric field gradients on a coarser k-mesh as a check (10 atoms, 968 k-points): 68 s on 4 vCPUs (Intel Xeon).", "r²SCAN single point (10 atoms, 432 k-points): 37 s on 4 vCPUs (AMD EPYC).", "Together these used 12 vCPU-minutes."]}}